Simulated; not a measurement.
{"formula": "MgZnCoF6", "space_group": "P-31c", "property": "band gap and magnetic moments under pressure", "method": {"name": "r²SCAN+U (U = 2.3 eV on Co), from cells of slightly less and more volume with the shape and atoms relaxed, at 0 K", "program": "dft", "known_error": "In our tests of r²SCAN on nine mostly stiff crystals without moments, the gap's dE/d ln V was on average 1.0 eV from the measured one and its dE/dP 7 meV per GPa, though a soft crystal's error per GPa can be many times that, and those tests say nothing of a magnet's slopes."}, "notes": ["The remaining notes are on the crystal's structure and ground state.", "In our tests on five chlorides and bromides, the gap in r²SCAN with a U was up to 1.5 eV too narrow. We have tested no fluoride, whose gap may be several eV too narrow.", "r²SCAN+U can choose the wrong magnetic order, or give one to a crystal that really has none."], "caution": "Some of these results are doubtful; see the notes after them.", "values": {"gap_slope_with_pressure_meV_per_GPa": -7.0, "gap_slope_with_log_volume_eV": 0.73, "least_direct_gap_slope_with_log_volume_eV": 0.81, "log_moment_slope_with_log_volume": -0.01, "hydrostatic_bulk_modulus_GPa": 103}, "structure": {"cell": {"a": 5.124, "c": 8.819}, "sites": [["Mg", "2b", 0, 0, 0], ["Zn", "2c", "1/3", "2/3", 0.25], ["Co", "2d", "2/3", "1/3", 0.25], ["F", "12i", -0.0023, 0.3256, 0.6274]], "relaxed_in": "r²SCAN+U (U = 2.3 eV on Co)", "starting_structure": "a calculated one from the Alexandria database"}, "ground_state": {"method": "r²SCAN+U", "program": "dft", "energy_above_hull_meV_per_atom": 34, "band_gap_eV": 4.11, "magnetic_order": "ferromagnetic", "kind_of_order_is_decided_in_this_method": false}, "notes_on_the_results": {"notes": ["With 2% less and more volume (steps of 0.02 in ln V), and the shape and atoms relaxed, in the same magnetic order, the pressure changes by +2.16 and −1.98 GPa, which is a bulk modulus of 103 GPa. Each 1% of volume changes a by 0.24% and c by 0.53%.", "The r²SCAN+U gap changes by −15 meV when squeezed and by +14 meV when stretched, so dE/d ln V is 0.73 eV and dE/dP is −7.0 meV per GPa.", "The least direct gap changes by −17 meV when squeezed and by +16 meV when stretched, so its dE/d ln V is 0.81 eV and its dE/dP is −7.8 meV per GPa.", "The integral of the spin density's size, which is 0.34 μB per atom, changes by +0.01% when squeezed and by −0.01% when stretched, so d ln m/d ln V is −0.01. The net moment doesn't change.", "A slope of under 1 eV in the volume is within the method's error, so even its sign is unsure.", "The remaining notes are on the crystal's structure and ground state.", "The magnetic order is undecided, since the lowest states are too close to rank with confidence."]}, "run_times": {"this_property": ["r²SCAN+U relaxation in a fixed cell, 5 runs (18 atoms, 320 k-points, spin-polarised): from 15 s (1 step) to 26 s (3 steps) on 16 vCPUs (AMD EPYC), summing to 1.8 min.", "r²SCAN+U single point with band energies, 3 runs (18 atoms, 320 k-points, bands at 26 k-points, spin-polarised): 13 to 17 s each on 16 vCPUs (AMD EPYC), summing to 46 s.", "Together these used 40 vCPU-minutes."]}}